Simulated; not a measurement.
{"formula": "CsNa3P4O12·4H2O", "space_group": "Imm2", "property": "Raman spectrum", "method": {"name": "harmonic modes at Γ, from force constants, Born charges and Raman tensors by perturbation theory in r²SCAN, with Placzek's formula for a powder's areas at 532 nm and 300 K, off resonance", "program": "The DFT code, with our own scripts for the modes, their symmetries and their areas", "known_error": "In our tests on 40 insulators, half of 110 measured Raman lines were met within 1.4%, and nine in ten within 7%; the line of largest area was the one that is measured strongest in 8 of 10 crystals (whose spectra we took from memory), and no efficiency was set against a measured one."}, "notes": ["Strongest means of largest area. Widths aren't calculated, and a narrow line may stand taller.", "Only a few kinds of bond are examined in naming a mode's motion, so it may also stretch others.", "Stability away from Γ wasn't calculated.", "The remaining notes are on the crystal's structure and ground state.", "The gap in r²SCAN is typically 20 to 30% too narrow, by our tests."], "caution": "Some of these results are doubtful; see the notes after them.", "values": {"lines_allowed_by_symmetry": 93, "strongest_line_cm-1": 3589, "strongest_line_percent_of_area": 16, "strongest_line_efficiency_1e-9_per_cm_per_sr": 26, "total_efficiency_1e-9_per_cm_per_sr": 160, "lines": [{"frequency_cm-1": 33, "symmetry": "B1", "area_percent_of_strongest": null, "kinetic_energy_and_motion": "Cs 76%"}, {"frequency_cm-1": 51, "symmetry": "B2", "area_percent_of_strongest": 1, "kinetic_energy_and_motion": "Cs 72%, O 16%"}, {"frequency_cm-1": 70, "symmetry": "B1", "area_percent_of_strongest": "<1", "kinetic_energy_and_motion": "O 72%, P 23%; turns P₄O₁₂ groups"}, {"frequency_cm-1": 72, "symmetry": "A2", "area_percent_of_strongest": "<1", "kinetic_energy_and_motion": "O 74%, P 26%; bends P₄O₁₂ groups"}, {"frequency_cm-1": 72, "symmetry": "A1", "area_percent_of_strongest": 1, "kinetic_energy_and_motion": "Cs 74%"}, {"frequency_cm-1": 84, "symmetry": "B2", "area_percent_of_strongest": "<1", "kinetic_energy_and_motion": "O 73%, P 20%; turns P₄O₁₂ groups"}, {"frequency_cm-1": 106, "symmetry": "A2", "area_percent_of_strongest": "<1", "kinetic_energy_and_motion": "O 68%, P 15%"}, {"frequency_cm-1": 107, "symmetry": "B2", "area_percent_of_strongest": 4, "kinetic_energy_and_motion": "O 72%, Na 19%; shifts H₂O groups"}, {"frequency_cm-1": 122, "symmetry": "A1", "area_percent_of_strongest": 3, "kinetic_energy_and_motion": "O 84%"}, {"frequency_cm-1": 127, "symmetry": "A2", "area_percent_of_strongest": "<1", "kinetic_energy_and_motion": "O 70%; shifts H₂O groups"}, {"frequency_cm-1": 129, "symmetry": "B2", "area_percent_of_strongest": "<1", "kinetic_energy_and_motion": "O 60%, Na 33%"}, {"frequency_cm-1": 132, "symmetry": "A1", "area_percent_of_strongest": 1, "kinetic_energy_and_motion": "O 86%"}, {"frequency_cm-1": 134, "symmetry": "B1", "area_percent_of_strongest": 2, "kinetic_energy_and_motion": "O 86%; shifts H₂O groups"}, {"frequency_cm-1": 136, "symmetry": "A1", "area_percent_of_strongest": 3, "kinetic_energy_and_motion": "O 67%, Na 17%"}, {"frequency_cm-1": 148, "symmetry": "A2", "area_percent_of_strongest": 1, "kinetic_energy_and_motion": "O 87%; shifts H₂O groups"}, {"frequency_cm-1": 150, "symmetry": "A1", "area_percent_of_strongest": 8, "kinetic_energy_and_motion": "Na 71%, O 26%"}, {"frequency_cm-1": 150, "symmetry": "B2", "area_percent_of_strongest": 3, "kinetic_energy_and_motion": "O 82%; bends P₄O₁₂ groups"}, {"frequency_cm-1": 154, "symmetry": "A1", "area_percent_of_strongest": 4, "kinetic_energy_and_motion": "O 69%, Na 23%"}, {"frequency_cm-1": 169, "symmetry": "B1", "area_percent_of_strongest": "<1", "kinetic_energy_and_motion": "O 50%, Na 46%"}, {"frequency_cm-1": 173, "symmetry": "B1", "area_percent_of_strongest": "<1", "kinetic_energy_and_motion": "O 60%, Na 26%"}, {"frequency_cm-1": 177, "symmetry": "A2", "area_percent_of_strongest": 12, "kinetic_energy_and_motion": "O 54%, Na 26%, P 16%"}, {"frequency_cm-1": 192, "symmetry": "A1", "area_percent_of_strongest": 6, "kinetic_energy_and_motion": "O 65%, Na 29%"}, {"frequency_cm-1": 195, "symmetry": "B2", "area_percent_of_strongest": 1, "kinetic_energy_and_motion": "O 52%, Na 38%"}, {"frequency_cm-1": 198, "symmetry": "B2", "area_percent_of_strongest": 2, "kinetic_energy_and_motion": "O 64%, Na 26%"}, {"frequency_cm-1": 198, "symmetry": "A1", "area_percent_of_strongest": 2, "kinetic_energy_and_motion": "O 77%"}, {"frequency_cm-1": 201, "symmetry": "B1", "area_percent_of_strongest": "<1", "kinetic_energy_and_motion": "Na 71%, O 22%"}, {"frequency_cm-1": 214, "symmetry": "B2", "area_percent_of_strongest": "<1", "kinetic_energy_and_motion": "O 79%; shifts H₂O groups"}, {"frequency_cm-1": 216, "symmetry": "B1", "area_percent_of_strongest": "<1", "kinetic_energy_and_motion": "O 63%, Na 31%"}, {"frequency_cm-1": 217, "symmetry": "A2", "area_percent_of_strongest": 7, "kinetic_energy_and_motion": "Na 45%, O 40%"}, {"frequency_cm-1": 228, "symmetry": "A1", "area_percent_of_strongest": "<1", "kinetic_energy_and_motion": "O 58%, Na 36%"}, {"frequency_cm-1": 235, "symmetry": "A1", "area_percent_of_strongest": 4, "kinetic_energy_and_motion": "O 75%, Na 18%"}, {"frequency_cm-1": 235, "symmetry": "B2", "area_percent_of_strongest": "<1", "kinetic_energy_and_motion": "Na 77%, O 20%"}, {"frequency_cm-1": 263, "symmetry": "A1", "area_percent_of_strongest": "<1", "kinetic_energy_and_motion": "O 50%, Na 48%"}, {"frequency_cm-1": 264, "symmetry": "B2", "area_percent_of_strongest": "<1", "kinetic_energy_and_motion": "Na 50%, O 47%"}, {"frequency_cm-1": 282, "symmetry": "A2", "area_percent_of_strongest": 4, "kinetic_energy_and_motion": "O 96%; bends P₄O₁₂ groups"}, {"frequency_cm-1": 299, "symmetry": "B1", "area_percent_of_strongest": 7, "kinetic_energy_and_motion": "O 94%; bends P₄O₁₂ groups"}, {"frequency_cm-1": 308, "symmetry": "B2", "area_percent_of_strongest": 3, "kinetic_energy_and_motion": "O 91%; bends P₄O₁₂ groups"}, {"frequency_cm-1": 336, "symmetry": "A1", "area_percent_of_strongest": 28, "kinetic_energy_and_motion": "O 85%; bends P₄O₁₂ groups"}, {"frequency_cm-1": 355, "symmetry": "A1", "area_percent_of_strongest": 20, "kinetic_energy_and_motion": "O 82%; bends P₄O₁₂ groups"}, {"frequency_cm-1": 357, "symmetry": "B1", "area_percent_of_strongest": 4, "kinetic_energy_and_motion": "O 90%; bends P₄O₁₂ groups"}, {"frequency_cm-1": 357, "symmetry": "B2", "area_percent_of_strongest": 3, "kinetic_energy_and_motion": "O 89%; bends P₄O₁₂ groups"}, {"frequency_cm-1": 369, "symmetry": "B2", "area_percent_of_strongest": 4, "kinetic_energy_and_motion": "O 81%, P 17%; bends P₄O₁₂ groups"}, {"frequency_cm-1": 369, "symmetry": "B1", "area_percent_of_strongest": 4, "kinetic_energy_and_motion": "O 79%, P 17%; bends P₄O₁₂ groups"}, {"frequency_cm-1": 404, "symmetry": "A2", "area_percent_of_strongest": "<1", "kinetic_energy_and_motion": "O 67%, P 33%; bends P₄O₁₂ groups"}, {"frequency_cm-1": 446, "symmetry": "A1", "area_percent_of_strongest": "<1", "kinetic_energy_and_motion": "O 95%; bends P₄O₁₂ groups"}, {"frequency_cm-1": 447, "symmetry": "A2", "area_percent_of_strongest": 1, "kinetic_energy_and_motion": "P 51%, O 39%; bends P₄O₁₂ groups"}, {"frequency_cm-1": 472, "symmetry": "A2", "area_percent_of_strongest": 8, "kinetic_energy_and_motion": "O 57%, P 33%; bends P₄O₁₂ groups"}, {"frequency_cm-1": 481, "symmetry": "B2", "area_percent_of_strongest": 4, "kinetic_energy_and_motion": "O 51%, P 30%, H 18%; bends P₄O₁₂ groups"}, {"frequency_cm-1": 483, "symmetry": "B1", "area_percent_of_strongest": 2, "kinetic_energy_and_motion": "O 42%, H 30%, P 27%; bends P₄O₁₂ groups"}, {"frequency_cm-1": 494, "symmetry": "A2", "area_percent_of_strongest": 1, "kinetic_energy_and_motion": "H 93%; turns H₂O groups"}, {"frequency_cm-1": 535, "symmetry": "B1", "area_percent_of_strongest": 5, "kinetic_energy_and_motion": "H 75%, O 18%; turns H₂O groups"}, {"frequency_cm-1": 538, "symmetry": "B2", "area_percent_of_strongest": 1, "kinetic_energy_and_motion": "O 81%, P 15%; bends P₄O₁₂ groups"}, {"frequency_cm-1": 543, "symmetry": "A1", "area_percent_of_strongest": 31, "kinetic_energy_and_motion": "O 95%; bends P₄O₁₂ groups"}, {"frequency_cm-1": 558, "symmetry": "B1", "area_percent_of_strongest": 4, "kinetic_energy_and_motion": "O 69%, P 25%; bends P₄O₁₂ groups"}, {"frequency_cm-1": 573, "symmetry": "A1", "area_percent_of_strongest": 10, "kinetic_energy_and_motion": "H 56%, O 30%; turns H₂O groups"}, {"frequency_cm-1": 577, "symmetry": "B1", "area_percent_of_strongest": 3, "kinetic_energy_and_motion": "H 95%; turns H₂O groups"}, {"frequency_cm-1": 599, "symmetry": "A1", "area_percent_of_strongest": 3, "kinetic_energy_and_motion": "O 67%, P 21%; bends P₄O₁₂ groups"}, {"frequency_cm-1": 605, "symmetry": "A2", "area_percent_of_strongest": 1, "kinetic_energy_and_motion": "H 91%; turns H₂O groups"}, {"frequency_cm-1": 619, "symmetry": "B1", "area_percent_of_strongest": "<1", "kinetic_energy_and_motion": "H 79%, O 17%; turns H₂O groups"}, {"frequency_cm-1": 625, "symmetry": "B2", "area_percent_of_strongest": "<1", "kinetic_energy_and_motion": "H 73%, O 20%; turns H₂O groups"}, {"frequency_cm-1": 630, "symmetry": "A2", "area_percent_of_strongest": 3, "kinetic_energy_and_motion": "H 89%; turns H₂O groups"}, {"frequency_cm-1": 659, "symmetry": "A2", "area_percent_of_strongest": "<1", "kinetic_energy_and_motion": "H 98%; turns H₂O groups"}, {"frequency_cm-1": 669, "symmetry": "A1", "area_percent_of_strongest": 43, "kinetic_energy_and_motion": "O 43%, P 31%, H 25%"}, {"frequency_cm-1": 686, "symmetry": "B2", "area_percent_of_strongest": 1, "kinetic_energy_and_motion": "P 59%, O 38%; stretches P–O"}, {"frequency_cm-1": 696, "symmetry": "A1", "area_percent_of_strongest": 4, "kinetic_energy_and_motion": "H 67%, O 18%; turns H₂O groups"}, {"frequency_cm-1": 697, "symmetry": "B1", "area_percent_of_strongest": 1, "kinetic_energy_and_motion": "H 93%; turns H₂O groups"}, {"frequency_cm-1": 707, "symmetry": "B2", "area_percent_of_strongest": 1, "kinetic_energy_and_motion": "H 87%; turns H₂O groups"}, {"frequency_cm-1": 717, "symmetry": "B1", "area_percent_of_strongest": "<1", "kinetic_energy_and_motion": "P 46%, O 46%; stretches P–O"}, {"frequency_cm-1": 809, "symmetry": "A1", "area_percent_of_strongest": 4, "kinetic_energy_and_motion": "P 53%, O 27%, H 20%; stretches P–O"}, {"frequency_cm-1": 869, "symmetry": "A2", "area_percent_of_strongest": "<1", "kinetic_energy_and_motion": "O 89%; stretches P–O antisymmetrically"}, {"frequency_cm-1": 957, "symmetry": "B2", "area_percent_of_strongest": 2, "kinetic_energy_and_motion": "O 79%, P 18%; stretches P–O"}, {"frequency_cm-1": 1006, "symmetry": "B1", "area_percent_of_strongest": "<1", "kinetic_energy_and_motion": "O 80%, P 19%; stretches P–O"}, {"frequency_cm-1": 1023, "symmetry": "A2", "area_percent_of_strongest": "<1", "kinetic_energy_and_motion": "O 92%; stretches P–O"}, {"frequency_cm-1": 1072, "symmetry": "A2", "area_percent_of_strongest": 4, "kinetic_energy_and_motion": "O 75%, P 25%; stretches P–O"}, {"frequency_cm-1": 1101, "symmetry": "B1", "area_percent_of_strongest": "<1", "kinetic_energy_and_motion": "O 78%, P 22%; stretches P–O"}, {"frequency_cm-1": 1104, "symmetry": "B2", "area_percent_of_strongest": 1, "kinetic_energy_and_motion": "O 75%, P 24%; stretches P–O symmetrically"}, {"frequency_cm-1": 1153, "symmetry": "A1", "area_percent_of_strongest": 98, "kinetic_energy_and_motion": "O 68%, P 32%; stretches P–O symmetrically"}, {"frequency_cm-1": 1256, "symmetry": "A2", "area_percent_of_strongest": "<1", "kinetic_energy_and_motion": "O 55%, P 45%; stretches P–O antisymmetrically"}, {"frequency_cm-1": 1275, "symmetry": "B1", "area_percent_of_strongest": 5, "kinetic_energy_and_motion": "O 54%, P 46%; stretches P–O antisymmetrically"}, {"frequency_cm-1": 1281, "symmetry": "B2", "area_percent_of_strongest": 3, "kinetic_energy_and_motion": "O 55%, P 45%; stretches P–O antisymmetrically"}, {"frequency_cm-1": 1290, "symmetry": "A1", "area_percent_of_strongest": 2, "kinetic_energy_and_motion": "O 54%, P 46%; stretches P–O antisymmetrically"}, {"frequency_cm-1": 1642, "symmetry": "A1", "area_percent_of_strongest": "<1", "kinetic_energy_and_motion": "H 93%; bends H₂O groups"}, {"frequency_cm-1": 1660, "symmetry": "B2", "area_percent_of_strongest": "<1", "kinetic_energy_and_motion": "H 94%; bends H₂O groups"}, {"frequency_cm-1": 1706, "symmetry": "B2", "area_percent_of_strongest": "<1", "kinetic_energy_and_motion": "H 93%; bends H₂O groups"}, {"frequency_cm-1": 1716, "symmetry": "A1", "area_percent_of_strongest": 2, "kinetic_energy_and_motion": "H 94%; bends H₂O groups"}, {"frequency_cm-1": 3547, "symmetry": "B2", "area_percent_of_strongest": 1, "kinetic_energy_and_motion": "H 96%; stretches O–H symmetrically"}, {"frequency_cm-1": 3551, "symmetry": "A1", "area_percent_of_strongest": 54, "kinetic_energy_and_motion": "H 96%; stretches O–H symmetrically"}, {"frequency_cm-1": 3588, "symmetry": "A2", "area_percent_of_strongest": 5, "kinetic_energy_and_motion": "H 92%; stretches O–H antisymmetrically"}, {"frequency_cm-1": 3588, "symmetry": "B1", "area_percent_of_strongest": 43, "kinetic_energy_and_motion": "H 92%; stretches O–H antisymmetrically"}, {"frequency_cm-1": 3589, "symmetry": "A1", "area_percent_of_strongest": 100, "kinetic_energy_and_motion": "H 96%; stretches O–H symmetrically"}, {"frequency_cm-1": 3597, "symmetry": "B2", "area_percent_of_strongest": 5, "kinetic_energy_and_motion": "H 96%; stretches O–H symmetrically"}, {"frequency_cm-1": 3648, "symmetry": "B1", "area_percent_of_strongest": "<1", "kinetic_energy_and_motion": "H 93%; stretches O–H antisymmetrically"}, {"frequency_cm-1": 3649, "symmetry": "A2", "area_percent_of_strongest": 24, "kinetic_energy_and_motion": "H 92%; stretches O–H antisymmetrically"}], "optical_modes_by_where_symmetry_allows_them": {"Raman": "20A2", "Raman and infrared": "26A1 + 22B1 + 25B2"}, "mean_electronic_permittivity": 2.2}, "structure": {"cell": {"a": 7.765, "b": 14.376, "c": 6.949}, "sites": [["Cs", "2a", 0, 0, -0.0099], ["Na", "2b", 0, 0.5, 0.3217], ["Na", "4d", 0, 0.2795, 0.2729], ["H", "8e", 0.0993, 0.2444, 0.9038], ["H", "8e", 0.0989, 0.3598, 0.6557], ["P", "8e", 0.1952, 0.1018, 0.5039], ["O", "4c", 0.2016, 0, 0.4043], ["O", "4d", 0, 0.1066, 0.5802], ["O", "4d", 0, 0.2147, 0.9626], ["O", "4d", 0, 0.3696, 0.5718], ["O", "8e", 0.1962, 0.3953, 0.1789], ["O", "8e", 0.2215, 0.169, 0.3429]], "relaxed_in": "r²SCAN", "starting_structure": "a measured one from the Crystallography Open Database"}, "ground_state": {"method": "r²SCAN", "program": "dft", "energy_above_hull_meV_per_atom": 33, "magnetic_order": "none"}, "notes_on_the_results": {"notes": ["Its lines under 50 cm⁻¹ aren't counted among the strongest, in the shares or in the efficiencies. They lie close to the laser's own line, and their areas go nearly as the inverse square of an unsure frequency. As calculated, and in percent of the strongest line above 50 cm⁻¹, the area is under 1 at 33 cm⁻¹.", "The line at 1153 cm⁻¹ is 98% as strong as the strongest, so a small error could make them change places.", "A spectrum might not resolve the strongest and the lines at 3588.4 and 3588.5 cm⁻¹. As one line, they would have an efficiency of 38.1 × 10⁻⁹ per cm and steradian, but only vibrations that symmetry makes equal count as one line here.", "In the vibration at 3589 cm⁻¹, with the largest move of an atom taken as 0.1 Å, the first-order changes of length include +0.02 to +0.10 Å for O–H (0.97 Å long).", "For the three strongest lines above 50 cm⁻¹, the sites with at least 15% of the kinetic energy are: H1 (91%) in the A1 line at 3589 cm⁻¹; O6 (45%), P (32%) and O5 (23%) in the A1 line at 1153 cm⁻¹; H2 (91%) in the A1 line at 3551 cm⁻¹. An element's sites are numbered in the structure's order.", "Polar modes are given at their transverse frequencies, with only the Raman area that is scattered within about 15 cm⁻¹ of those. Their longitudinal and oblique waves scatter at other frequencies, up to 3672 cm⁻¹, and are left out of the lines, the total and the shares."]}, "run_times": {"this_property": ["r²SCAN DFPT Γ-point phonons, permittivity and Born charges with their ground state (32 atoms, 32 k-points, further k-points of its own for the field's response): 2.4 min on 16 vCPUs (Intel Xeon).", "r²SCAN DFPT Raman tensors and χ⁽²⁾ with their ground state (32 atoms, 3×3×3 k-mesh, further k-points of its own for the field's response): 74 s on 16 vCPUs (Intel Xeon).", "Together these used 58 vCPU-minutes."]}}